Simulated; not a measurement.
{"formula": "LaPdZn2Al", "space_group": "Imm2", "property": "orbital make-up of the electronic states", "method": {"name": "r²SCAN, with Löwdin's projections of the states", "program": "our DFT code", "known_error": "In our tests on 61 crystals, our DFT code and VASP agreed within 0.05 eV on a centre and 1 point on a share nine times in ten, but another choice of orbitals often changes a share by 10 to 60% of itself, and typically moves a centre by 0.1 eV, or by 0.3 for an early metal's d and 0.7 for a metal's p."}, "notes": ["Our DFT code projects the states on free atoms' orbitals, made orthogonal by Löwdin's method, and our own script averages over energy, so counts and shares are approximate.", "A shell's centre is the mean energy of the middle 80% of its filled states, over all its element's atoms, and its marks are the means around their 10% and 90% points. Its count includes its share of the bonds, so a formally empty shell has one too.", "In our tests against measurement (in arXiv:1505.05245 and arXiv:2007.11150), r²SCAN put the d states of Zn and Cd 1.6 to 3.2 eV too high.", "Energies are from the Fermi level, and states are counted down to −12 eV, or −17 for La 5d, Zn 3d and Al 3p. A shell may have gaps between its marks, so its centre is a mean and needn't be a level. Weight in a distant band can pull a mark far out, and the centre too.", "Densities of states are of both spins, and are converged to about 5%, except beside narrow peaks and in dips. Those at the Fermi level are averaged over about 0.1 eV, so beside a steep edge they take in its tail.", "The rest of the states lies in shells that aren't named, such as most elements' outer s, or in no orbital, as between the atoms. Most metals' empty p shells aren't projected on, so their neighbours' counts and shares take in part of that weight.", "The d shell of La is wide enough to take in part of the neighbours' states, so its weight in the filled states and at the Fermi level can be too high.", "The f shell of La is empty in the free atom, so its count is mixed in from other states, and its weight in the filled states and at the Fermi level depends much on the projection."], "structure": {"cell": {"a": 4.152, "b": 4.306, "c": 11.019}, "sites": [["La", "2a", 0, 0, 0], ["Pd", "2a", 0, 0, 0.378], ["Zn", "2a", 0, 0, 0.6119], ["Zn", "2b", 0, 0.5, 0.2466], ["Al", "2b", 0, 0.5, 0.7492]], "relaxed_in": "r²SCAN", "starting_structure": "a calculated one from the Alexandria database"}, "values": {"filled_shells": {"La 5d": {"electrons_per_atom": 2.3, "centre_eV": -2.16, "lower_mark_eV": -5.8, "upper_mark_eV": -0.2}, "La 4f": {"electrons_per_atom": 0.2, "centre_eV": -1.54, "lower_mark_eV": -4.6, "upper_mark_eV": -0.1}, "Pd 4d": {"electrons_per_atom": 9.4, "centre_eV": -3.44, "lower_mark_eV": -4.6, "upper_mark_eV": -2.3}, "Zn 3d": {"electrons_per_atom": 9.9, "centre_eV": -7.35, "lower_mark_eV": -7.7, "upper_mark_eV": -7.0}, "Al 3p": {"electrons_per_atom": 2.7, "centre_eV": -2.65, "lower_mark_eV": -6.4, "upper_mark_eV": -0.3}}, "states_at_the_fermi_level_per_eV_per_atom": 0.69, "mean_states_per_eV_per_atom_in_ranges_from_the_fermi_level": {"−1.5 to 0 eV": 0.5, "−0.3 to 0 eV": 0.66, "0 to 0.3 eV": 0.63, "0 to 1.5 eV": 0.46}, "shares_at_the_fermi_level_percent": {"La 5d": 35, "Al 3p": 24, "Pd 4d": 7, "La 4f": 4, "Zn 3d": 1, "the rest": 29}, "states_at_the_fermi_level_per_eV_per_atom_of_its_element": {"La 5d": 1.19, "La 4f": 0.13, "Pd 4d": 0.25, "Zn 3d": 0.014, "Al 3p": 0.84}}, "ground_state": {"method": "r²SCAN", "program": "our DFT code", "energy_above_hull_meV_per_atom": 57, "magnetic_order": "none"}, "notes_on_the_results": {"notes": ["Within 1.5 eV of the Fermi level the density of states, per eV and atom and averaged over about 0.1 eV, is highest (0.72) at −0.05 eV. It stays above half of that from −1.93 to +0.97 eV, which reaches beyond those 1.5 eV. Within 1.5 eV of the Fermi level it is lowest (0.24) at +1.35 eV."]}, "run_times": {"this_property": ["Our DFT code, r²SCAN single point with density of states (5 atoms, 9×9×9 k-mesh, 17×17×17 k-mesh for the density of states): 29 s on 16 vCPUs (AMD EPYC)."]}}